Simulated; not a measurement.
{"formula": "LaCuZnFeO6", "space_group": "Pc", "property": "magnetic ordering temperature, exchange couplings and magnons", "method": {"name": "r²SCAN+U (U = 3 eV on Cu and 2.5 eV on Fe) fit to collinear orders' energies, with a classical Monte Carlo", "program": "The DFT code and UppASD 6.0.2", "known_error": "On oxides and fluorides with a U it was mostly too low, and came within a quarter of the measured ordering temperature for 7 of 9 in our first test but only 1 of 11 in a second, where it gave 0.1 to 2 times the measured one, and it was far too high for a ferromagnetic iodide."}, "notes": ["The couplings are from the energies of collinear orders, with the relaxed crystal held. 21 runs were made, in cells of up to 40 atoms. The k-meshes have 45 to 90 points.", "The magnons are from linear spin-wave theory without anisotropy.", "The Curie–Weiss temperature is much rougher than an ordering temperature, and can have the wrong sign where couplings compete.", "A coupling's neighbours are the number of such pairs that an atom of its first site has, on average.", "With the same couplings, quantum spins S would have mean-field and Curie–Weiss temperatures (S + 1)/S times as large as these classical ones.", "With a U the couplings and magnons may still be too strong. Classical spins order too low, which can hide that in the temperature.", "The remaining notes are on the crystal's structure and ground state.", "In our tests on oxides, the gap in r²SCAN with a U missed measured ones by 0.5 eV on average, and was about as often too wide as too narrow.", "r²SCAN+U can choose the wrong magnetic order, or give one to a crystal that really has none."], "caution": "Some of these results are doubtful; see the notes after them.", "structure": {"cell": {"a": 5.127, "b": 5.337, "c": 9.419, "beta": 120.23}, "sites": [["La", "2a", 0, 0.2229, 0], ["Cu", "2a", 0.2431, 0.2483, 0.7501], ["Zn", "2a", 0.4258, 0.2819, 0.4862], ["Fe", "2a", 0.7203, 0.2555, 0.2478], ["O", "2a", 0.0552, 0.4935, 0.8132], ["O", "2a", 0.0839, 0.0318, 0.3045], ["O", "2a", 0.4053, 0.489, 0.6789], ["O", "2a", 0.445, 0.0406, 0.6764], ["O", "2a", 0.5875, 0.2751, 0.0316], ["O", "2a", 0.7818, 0.241, 0.4563]], "relaxed_in": "r²SCAN+U (U = 3 eV on Cu and 2.5 eV on Fe)", "starting_structure": "a calculated one from the Alexandria database"}, "values": {"neel_temperature_K": 50, "mean_field_temperature_K": 73, "curie_weiss_temperature_K": -9.2, "model_keeps_the_order": true, "magnon_bandwidth_meV": 14, "fastest_magnon_speed_km_per_s": 3.8, "slowest_magnon_speed_km_per_s": 2.1, "mean_spins_with_what_they_induce_μB": {"Fe": 4.0}, "chief_couplings": [{"pair": "Fe–Fe", "distance_Å": 5.13, "neighbours": 2, "spins": "opposed", "J_meV": -4.84}, {"pair": "Fe–Fe", "distance_Å": 5.34, "neighbours": 2, "spins": "parallel", "J_meV": 3.21}, {"pair": "Fe–Fe", "distance_Å": 5.38, "neighbours": 2, "spins": "opposed", "J_meV": -0.55}, {"pair": "Fe–Fe", "distance_Å": 5.44, "neighbours": 2, "spins": "opposed", "J_meV": -0.67}, {"pair": "Fe–Fe", "distance_Å": 5.56, "neighbours": 2, "spins": "parallel", "J_meV": 1.36}, {"pair": "Fe–Fe", "distance_Å": 5.62, "neighbours": 2, "spins": "parallel", "J_meV": -0.47}, {"pair": "Fe–Fe", "distance_Å": 7.4, "neighbours": 2, "spins": "opposed", "J_meV": 0.77}]}, "ground_state": {"method": "r²SCAN+U", "program": "dft", "energy_above_hull_meV_per_atom": 155, "magnetic_order": "antiferromagnetic"}, "notes_on_the_results": {"notes": ["They are fitted to E = −Σ J e·e over pairs of unit vectors, so a positive J favours parallel spins. There are 7 couplings, out to 7.4 Å, which take in those of longer bonds. The fit has no separate term for one bond within that reach, at 7.40 Å, so its coupling is either missing or taken in by others. The fit misses the energies by 0.67 meV per spin, where those energies span 20 meV per spin. So large a misfit could hide weak couplings that matter, so the results are rough.", "All of one atom's couplings add up to: Fe +18.8 meV. In such a sum each counts as positive where it favours this order. In the model, parallel spins lie 11 meV per spin above this order, with the structure held.", "In the model this order is stable against every small turn, so no spiral, canting or other order lies lower."]}, "run_times": {"this_property": ["r²SCAN+U single point, 21 runs (spin-polarised): from 20 s (20 atoms, 90 k-points) to 73 s (40 atoms, 50 k-points) on 16 vCPUs (AMD EPYC), summing to 17 min.", "UppASD, classical Heisenberg Monte Carlo temperature scan with the model's ground state and spin waves (4 spins and 28 couplings per cell, supercells of some thousands of spins): 21 s on 16 vCPUs (AMD EPYC).", "Together these used 4.7 vCPU-hours."]}}